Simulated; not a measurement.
{"formula": "Ca2Al2O5", "space_group": "Ima2", "property": "band gap", "method": {"name": "HSE06, without phonons or spin–orbit coupling, but for the values that name the coupling", "program": "dft"}, "notes": ["The remaining notes are on the crystal's structure and ground state.", "The measured crystal that matches it was made under high pressure, and may be only metastable at normal pressure."], "values": {"band_gap_eV": 5.3, "gap_type": "direct", "valence_top_at": "Γ", "conduction_bottom_at": "Γ", "least_direct_gap_eV": 5.3, "band_gap_with_spin_orbit_eV": 5.3}, "structure": {"cell": {"a": 14.376, "b": 5.403, "c": 5.227}, "sites": [["Ca", "8c", 0.1073, 0.0245, 0], ["Al", "4a", 0, 0, 0.4937], ["Al", "4b", 0.25, 0.5745, 0.043], ["O", "4b", 0.25, 0.6364, 0.3795], ["O", "8c", 0.0103, 0.7477, 0.2448], ["O", "8c", 0.1412, 0.0561, 0.4794]], "relaxed_in": "r²SCAN", "starting_structure": "a measured one from the Crystallography Open Database"}, "ground_state": {"method": "r²SCAN", "program": "dft", "energy_above_hull_meV_per_atom": 0, "band_gap_eV": 4.34, "magnetic_order": "none"}, "notes_on_the_results": {"notes": ["Spin–orbit coupling doesn't change the gap in r²SCAN on this structure, and so is taken not to change HSE06's."], "on_the_method": {"known_error": "In our tests on crystals other than halides to which it gave 4 to 6 eV, HSE06 missed 14 measured band gaps by 0.4 eV on average, nearly always too narrow, and 28 edges of absorption by as much, either way."}}, "run_times": {"this_property": ["HSE06 single point with band energies (18 atoms, 32 k-points, bands at 1 k-point): 41 s on 16 vCPUs (Intel Xeon).", "r²SCAN+SOC single point with band energies (18 atoms, 72 k-points, with a search for the band edges): 2.5 min on 16 vCPUs (Intel Xeon).", "Together these used 51 vCPU-minutes.", "Of these, the runs added for a study of the band edges with spin–orbit coupling used 40 vCPU-minutes."]}}